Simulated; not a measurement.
{"formula": "CeB2C", "space_group": "R-3m", "property": "surface energy and work function", "of": {"face": "(0 0 0 1)", "terminations": ["Ce, with Ce at 0.23 Å and B6C3 at 1.88 Å beneath it as cut", "Ce, with B6C3 at 1.65 Å beneath it as cut"]}, "method": {"name": "r²SCAN on a slab", "program": "dft", "known_error": "In our r²SCAN tests on four faces of Fe and Ni, work functions were 0.25 to 1.0 eV too low, and Fe's mean surface energy matched measurement; other magnets' are untested."}, "notes": ["The slab was started in the crystal's magnetic order, and no other was tried at the face.", "Its f electrons can settle in other orbitals than the crystal's, which isn't checked directly. In our tests that moved a metal's surface energy by about 0.1 J/m², and made an oxide's far too high.", "The surface stress is rough: in our test on one face of a metal, it went from 0.8 to 1.9 N/m with the mesh and the thickness.", "The moments are sizes, for each element's outermost atoms, however deep those lie. Each is within a sphere whose radius is about 0.4 of its atom's shortest bond, so a change in that bond at the face changes the value by that alone.", "The cut breaks 47.5 Ce–B (2.79 to 3.07 Å), 18.5 Ce–Ce (3.53 to 3.85 Å) and 7.9 Ce–C (2.68 Å) bonds per nm², for the two new faces together.", "The slab's two sides differ, so its energy and stress are their means, and any pair of numbers is in the order of the terminations.", "The slab is bare and stoichiometric. A learned potential (PET-OMat) chose its cut and starting positions, from which r²SCAN relaxed it, with its middle held. A reconstruction may have been missed, and no other thickness was tried.", "The remaining notes are on the crystal's structure and ground state.", "r²SCAN leaves the 4f electron of trivalent Ce at the Fermi level, which can make an insulator a metal. A partly filled 4f shell has several states in r²SCAN, and a calculation can end in one that is up to 0.1 eV per atom above the lowest.", "r²SCAN can give a metal moments that are too large, or that the real one lacks, and can choose the wrong order."], "caution": "Some of these results are doubtful; see the notes after them.", "structure": {"cell": {"a": 6.617, "c": 11.304}, "sites": [["Ce", "3a", 0, 0, 0], ["Ce", "6c", 0, 0, 0.3126], ["B", "18g", 0.2754, 0, 0.5], ["C", "9d", 0.5, 0, 0.5]], "relaxed_in": "r²SCAN", "starting_structure": "a measured one from the Crystallography Open Database", "slab": {"atoms": 48, "thickness_A": 15.1, "surface_cell": {"a": 6.62, "b": 6.62, "gamma": 120.0}}}, "values": {"mean_surface_energy_J_per_m2": 1.68, "work_function_eV": [2.89, 1.44], "mean_tensile_surface_stress_averaged_over_directions_N_per_m": 0.8, "outer_atoms_move_out_from_slab_middle_A": [{"Ce": -0.25}, {"Ce": -0.18}], "moment_within_spheres_of_topmost_atoms_μB": [{"Ce": 1.0}, {"Ce": 0.82}], "their_moment_within_spheres_in_the_crystal_μB": [{"Ce": 0.61}, {"Ce": 0.02}]}, "ground_state": {"method": "r²SCAN", "program": "dft", "energy_above_hull_meV_per_atom": 0, "magnetic_order": "antiferromagnetic"}, "notes_on_the_results": {"notes": ["Those differ slightly, which adds to the error of any difference between the runs, and can by itself fail a check.", "Another cut of this face gives 1.68 J/m².", "The remaining notes are on the crystal's structure and ground state.", "Learned potentials relaxed some other structures of this formula and put them higher, and DFT didn't calculate them, so one may still be lower."]}, "run_times": {"this_property": ["The learned potential PET-OMat, first guess at the structure, which DFT may not use (24 atoms): 11 s on 4 vCPUs (AMD EPYC).", "The learned potential PET-OMat, screening and relaxations of candidate slabs, 4 runs: from 79 s (at most 96 atoms, 1 face) to 3.7 min (at most 96 atoms, 6 faces) on 16 vCPUs, summing to 10 min.", "r²SCAN relaxation in a fixed cell, 2 runs (spin-polarised, cell with vacuum): 54 s (48 atoms, 36 k-points, 6 steps) and 20 min (72 atoms, 24 k-points, 8 steps) on one H100 GPU.", "r²SCAN relaxation in a fixed cell (96 atoms, 24 k-points, spin-polarised, cell with vacuum, 6 steps): 87 min on 16 vCPUs (AMD EPYC).", "r²SCAN single point, 3 runs (spin-polarised): from 5.2 min (24 atoms, 918 k-points) to 16 min (48 atoms, 81 k-points, cell with vacuum) on 16 vCPUs, summing to 34 min.", "r²SCAN single point, 4 runs (spin-polarised): from 27 s (24 atoms, 9×9×9 k-mesh) to 9.0 min (96 atoms, 45 k-points, cell with vacuum) on one H100 GPU, summing to 18 min.", "r²SCAN relaxation in a fixed cell, 2 runs (48 atoms, 30 k-points, spin-polarised, cell with vacuum): 97 s (5 steps) and 2.4 min (6 steps) on 16 vCPUs (AMD EPYC).", "r²SCAN single point, 2 runs (48 atoms, 63 k-points, spin-polarised, cell with vacuum): 2.6 to 3.4 min each on 16 vCPUs.", "r²SCAN relaxation in a fixed cell, with its SCF unconverged (72 atoms, 24 k-points, spin-polarised, cell with vacuum): 27 min on 16 vCPUs (AMD EPYC).", "Together these used 45 vCPU-hours and 39 min of an H100.", "These runs were for 5 cuts of its faces together."]}}